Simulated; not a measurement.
{"formula": "CaYCuTe3", "space_group": "P2_1/m", "property": "band gap under pressure", "method": {"name": "r²SCAN+rVV10, from cells of slightly less and more volume with the shape and atoms relaxed, at 0 K", "program": "dft", "known_error": "In our tests of r²SCAN on nine mostly stiff crystals without moments, the gap's dE/d ln V was on average 1.0 eV from the measured one and its dE/dP 7 meV per GPa, though a soft crystal's error per GPa can be many times that."}, "notes": ["The slopes leave out spin–orbit coupling, which can change them.", "The remaining notes are on the crystal's structure and ground state.", "r²SCAN+rVV10 puts Cu's and Ag's filled d levels too high, so such a compound's gap is typically 0.6 to 1.1 eV too narrow, and can close."], "structure": {"cell": {"a": 8.533, "b": 4.222, "c": 9.896, "beta": 102.46}, "sites": [["Ca", "2e", 0.1953, 0.25, 0.2737], ["Y", "2e", 0.6775, 0.25, 0.1677], ["Cu", "2e", 0.073, 0.25, 0.579], ["Te", "2e", 0.0748, 0.25, 0.8493], ["Te", "2e", 0.5844, 0.25, 0.8435], ["Te", "2e", 0.7567, 0.25, 0.4793]], "relaxed_in": "r²SCAN+rVV10", "starting_structure": "a calculated one from the Alexandria database"}, "values": {"gap_slope_with_pressure_meV_per_GPa": -46.6, "gap_slope_with_log_volume_eV": 1.93, "least_direct_gap_slope_with_log_volume_eV": 1.32, "hydrostatic_bulk_modulus_GPa": 41.4}, "ground_state": {"method": "r²SCAN+rVV10", "program": "dft", "energy_above_hull_meV_per_atom": 18, "band_gap_eV": 0.58, "band_gap_with_spin_orbit_eV": 0.49, "magnetic_order": "none"}, "notes_on_the_results": {"notes": ["With 2% less and more volume (steps of 0.02 in ln V), and the shape and atoms relaxed, the pressure changes by +0.87 and −0.79 GPa, which is a bulk modulus of 41.4 GPa. Each 1% of volume changes a by 0.35%, b by 0.22% and c by 0.42%, and the angles too.", "The r²SCAN+rVV10 gap changes by −40 meV when squeezed and by +37 meV when stretched, so dE/d ln V is 1.93 eV and dE/dP is −46.6 meV per GPa.", "The least direct gap changes by −27 meV when squeezed and by +26 meV when stretched, so its dE/d ln V is 1.32 eV and its dE/dP is −32.0 meV per GPa."]}, "run_times": {"this_property": ["r²SCAN+rVV10 relaxation in a fixed cell, 9 runs (12 atoms, 120 k-points): from 16 s (3 steps) to 27 s (4 steps) on 16 vCPUs (AMD EPYC), summing to 3.5 min.", "r²SCAN+rVV10 single point with band energies, 3 runs (12 atoms, 72 k-points, bands at 46 k-points): 10 to 13 s each on 16 vCPUs (AMD EPYC), summing to 34 s.", "Together these used 65 vCPU-minutes."]}}